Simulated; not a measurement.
{"formula": "Cu2WO5", "space_group": "C2/m", "property": "relaxed structure and formation energy", "method": {"name": "r²SCAN", "program": "dft", "known_error": "On oxides and halides in our tests, it missed measured formation enthalpies by 0.07 eV per atom and volumes by 1% on average. Its competing phases and elements may have used one too. Put on one zero, their energies agreed within 0.13 meV per atom in nine of ten, but about one magnetic run in fifty ended in another state."}, "notes": ["The values with spin–orbit coupling rest on a further run, with no atom moved and the spins started along c. All the others leave it out.", "The hull is built from a list of measured and predicted phases of these elements, in the same method. Most of those were relaxed by a learned potential and then loosely by DFT, which in a few left the potential's cell as it was.", "In our tests the cohesive energies of 22 transition metals missed by 0.4 eV per atom on average, and a compound carries its elements' errors in proportion.", "A label such as Cu1 counts that element's sites, in the structure's order.", "The formation energy is relative to fcc Cu, bcc W and O₂ molecules.", "Our list of phases has no other structure of this formula, so none was compared.", "Its gap is called direct or indirect in the zone of the magnetic cell, which is twice as large as the crystal's primitive cell and folds its bands.", "r²SCAN can choose the wrong magnetic order, or give one to a crystal that really has none."], "caution": "Some of these results are doubtful; see the notes after them.", "values": {"formation_energy_eV_per_atom": -1.473, "energy_above_hull_meV_per_atom": 69, "cohesive_energy_eV_per_atom": 5.22, "band_gap_eV": 1.08, "gap_is_direct": false, "least_direct_gap_eV": 1.16, "density_g_per_cm3": 6.04, "volume_Å3_per_atom": 13.43, "magnetic_order": "antiferromagnetic", "kind_of_order_is_decided_in_this_method": true, "net_moment_μB_per_formula_unit": 0.0, "formation_energy_with_spin_orbit_eV_per_atom": -1.467, "band_gap_with_spin_orbit_eV": 1.07, "dimensions_of_bonding": 3, "is_polar": false, "nearest_neighbours_Å": {"W–O": 1.75, "Cu–O": 1.9}, "neighbours": {"Cu1": "6 O (2 at 1.95, 2 at 2.00 and 2 at 2.42 Å) [CuO₆ octahedron, uneven bonds, angles 79 to 101°]", "Cu2": "5 O at 1.90 to 2.14 Å [CuO₅ trigonal bipyramid]", "W": "4 O (1 at 1.75, 1 at 1.77 and 2 at 1.80 Å) [WO₄ tetrahedron]", "O1": "4 Cu (1 at 1.92, 2 at 1.95 and 1 at 1.97 Å)", "O2": "1 W at 1.77 Å and 1 Cu at 1.90 Å (W–O–Cu 165°)", "O3": "1 W at 1.75 Å and 2 Cu at 2.42 Å", "O4": "1 W at 1.80 Å and 2 Cu at 2.00 and 2.14 Å"}, "shortest_distances_of_other_pairs_Å": {"Cu–Cu": 2.8, "Cu–W": 3.33}, "lowest_mixture_of_other_formulas": [{"formula": "CuO", "space_group": "C2/c", "share_of_atoms": 0.5, "formation_energy_eV_per_atom": -0.771, "structure_is_from": "the Materials Project"}, {"formula": "WO3", "space_group": "Pbcn", "share_of_atoms": 0.5, "formation_energy_eV_per_atom": -2.313, "structure_is_from": "the Materials Project"}], "energy_above_that_mixture_meV_per_atom": 69}, "structure": {"cell": {"a": 9.529, "b": 6.509, "c": 8.098, "beta": 121.18}, "sites": [["Cu", "4e", 0.25, 0.25, 0], ["Cu", "4i", 0.0577, 0, 0.198], ["W", "4i", 0.409, 0, 0.6897], ["O", "4i", 0.1545, 0, 0.0339], ["O", "4i", 0.2571, 0, 0.4402], ["O", "4i", 0.3198, 0, 0.8323], ["O", "8j", 0.0364, 0.275, 0.7511]], "relaxed_in": "r²SCAN", "before_relaxation": {"source": "a calculated one from the Open Quantum Materials Database", "space_group": "C2/m", "cell": {"a": 9.405, "b": 6.386, "c": 7.799, "beta": 119.32}, "sites": [["Cu", "4e", 0.25, 0.25, 0], ["Cu", "4i", 0.0541, 0, 0.2031], ["W", "4i", 0.4152, 0, 0.6873], ["O", "4i", 0.152, 0, 0.0352], ["O", "4i", 0.2567, 0, 0.4379], ["O", "4i", 0.3306, 0, 0.8469], ["O", "8j", 0.042, 0.2692, 0.7363]]}}, "notes_on_the_results": {"notes": ["DFT reaches this structure both by itself and after a learned potential has taken the relaxation's first steps. No distortion of lower symmetry was looked for, except any that an order of spins or orbitals brings, so the crystal may be unstable against one.", "Through its 6 O, Cu1 shares edges with 4 Cu, and corners with 2 Cu (Cu–O–Cu 121°) and 4 W. Through its 5 O, Cu2 shares edges with 3 Cu, and corners with 2 Cu (Cu–O–Cu 121°) and 3 W. Through its 4 O, W shares corners with 7 Cu.", "The relaxed crystal is itself among the listed phases, one from OQMD.", "In its magnetic order, a distortion shifts atoms by up to 0.02 Å, which is averaged out in the structure that is given. Before that averaging, Cu1 has 6 O (4 at 1.95 to 2.00 and 2 at 2.40 to 2.44 Å).", "Without a U, the gap in r²SCAN of a compound with moments on an open d shell can be several times too narrow."]}, "run_times": {"relaxation_and_ground_state": ["The learned potential PET-MAD, first guess at the structure, which DFT may not use (16 atoms): 11 s on 4 vCPUs (AMD EPYC).", "r²SCAN single point, 3 runs (16 atoms): from 10 s (48 k-points, spin-polarised) to 22 s (100 k-points, light settings) on 4 vCPUs (AMD EPYC), summing to 43 s.", "r²SCAN single point, 22 runs (spin-polarised): from 6 s (16 atoms, 100 k-points, light settings) to 33 s (32 atoms, 50 k-points, light settings) on 16 vCPUs (AMD EPYC), summing to 5.6 min.", "r²SCAN relaxation, 4 runs (spin-polarised): from 12 s (16 atoms, 48 k-points, 6 steps) to 40 s (32 atoms, 24 k-points, 7 steps) on 16 vCPUs (AMD EPYC), summing to 88 s.", "r²SCAN single point with band energies, 4 runs (32 atoms, spin-polarised): from 18 s (18 k-points, bands at 13 k-points) to 85 s (96 k-points, bands at 70 k-points) on 16 vCPUs (AMD EPYC), summing to 3.2 min.", "r²SCAN+SOC single point with band energies (32 atoms, 18 k-points, bands at 13 k-points): 3.1 min on 16 vCPUs (AMD EPYC).", "Together these used 3.7 vCPU-hours."]}}